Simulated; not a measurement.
{"formula": "Mg8Ag6In", "space_group": "R-3", "property": "electric field gradients and quadrupole couplings", "method": {"name": "r²SCAN", "program": "dft", "known_error": "In our tests on 74 crystals, 83 quadrupole couplings of various elements lay typically 10% from the measured ones, and within 25% four times in five, though small ones can be far off."}, "notes": ["The gradients are for atoms at rest. Vzz is the tensor's principal value of largest size. A coupling is the size of eQVzz/h, for the isotope's tabulated quadrupole moment Q (Stone, IAEA, INDC(NDS)-0833, 2021). A site's number counts its element's sites in the structure's order.", "Spin–orbit coupling is left out, which can move the gradients at and beside In. In our tests it moved some heavy elements' by next to nothing, and Bi's in Bi₂Se₃ by over half."], "caution": "Some of these results are doubtful; see the notes after them.", "values": {"sites": {"Mg1": {"Vzz_1e21_V_per_m2": 2.19, "asymmetry": 0.0, "isotope": "25Mg", "quadrupole_coupling_size_MHz": 10.5, "highest_NQR_line_MHz": 3.16}, "Mg2": {"Vzz_1e21_V_per_m2": -1.22, "asymmetry": 0.07, "isotope": "25Mg", "quadrupole_coupling_size_MHz": 5.86, "highest_NQR_line_MHz": 1.76}, "Ag": {"Vzz_1e21_V_per_m2": 2.71, "asymmetry": 0.05}, "In": {"Vzz_1e21_V_per_m2": 15.2, "asymmetry": 0.0, "Vzz_axis": "along c", "isotope": "115In", "quadrupole_coupling_size_MHz": 283, "highest_NQR_line_MHz": 47.1}}}, "structure": {"cell": {"a": 8.009, "c": 16.958}, "sites": [["Mg", "6c", 0, 0, 0.3326], ["Mg", "18f", 0.0003, 0.335, 0.7837], ["Ag", "18f", 0.0007, 0.3386, 0.9499], ["In", "3a", 0, 0, 0]], "relaxed_in": "r²SCAN", "starting_structure": "a calculated one from the Alexandria database"}, "ground_state": {"method": "r²SCAN", "program": "dft", "energy_above_hull_meV_per_atom": 80, "magnetic_order": "none"}, "notes_on_the_results": {"notes": ["By Löwdin's projections, In's p orbital along the axis of Vzz holds 0.95 electrons, and the two across it 1.13 each on average. These counts move charge from anions to cations, so they compare only between sites with like neighbours, and to about 0.03 electron. In our tests an imbalance of under 0.2 electron followed the gradient poorly.", "At Mg1, Mg2 and Ag, a coarser mesh of k-points may change the gradient by up to a quarter, or by 0.04 × 10²¹ V/m² where it is small."]}, "run_times": {"this_property": ["r²SCAN single point with electric field gradients, 2 runs (15 atoms): 12 s (324 k-points) and 23 s (640 k-points) on 16 vCPUs (Intel Xeon).", "r²SCAN single point (15 atoms, 324 k-points): 12 s on 16 vCPUs (Intel Xeon).", "Together these used 13 vCPU-minutes."]}}